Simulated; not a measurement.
{"formula": "Ti3SnC", "space_group": "Cmcm", "property": "surface energy and work function", "of": {"face": "(0 2 1)", "terminations": ["Ti, with Ti at 0.40 Å beneath it as cut", "Sn, with Ti at 0.30 Å beneath it as cut"]}, "method": {"name": "r²SCAN on a slab", "program": "dft", "known_error": "In our r²SCAN tests, work functions were 0.2 eV too low on average and up to 0.7 (37 faces of 16 crystals), and five elements' mean surface energies within 21% of measurement; compounds' are untested."}, "notes": ["The surface stress is rough: in our test on one face of a metal, it went from 0.8 to 1.9 N/m with the mesh and the thickness.", "The cut isn't flat, but goes round some atoms.", "The cut breaks 24.6 Ti–Sn (2.86 to 3.26 Å), 24.6 Ti–Ti (2.93 to 3.47 Å) and 3.1 Ti–C (2.16 Å) bonds per nm², for the two new faces together.", "The slab's two sides differ, so its energy and stress are their means, and any pair of numbers is in the order of the terminations.", "The slab is bare and stoichiometric. A learned potential (PET-OMat) chose its cut and starting positions, from which r²SCAN relaxed it, with its middle held. A reconstruction may have been missed, and no other thickness was tried.", "The values leave out spin–orbit coupling."], "values": {"mean_surface_energy_J_per_m2": 2.04, "work_function_eV": [3.67, 4.17], "mean_tensile_surface_stress_averaged_over_directions_N_per_m": 1.1, "outer_atoms_move_out_from_slab_middle_A": [{"Ti": -0.14}, {"Sn": -0.01}]}, "structure": {"cell": {"a": 3.175, "b": 11.408, "c": 8.516}, "sites": [["Ti", "4c", 0, 0.0304, 0.25], ["Ti", "8f", 0, 0.3823, 0.0391], ["Sn", "4c", 0, 0.7448, 0.25], ["C", "4a", 0, 0, 0]], "relaxed_in": "r²SCAN", "starting_structure": "a calculated one from the Alexandria database", "slab": {"atoms": 30, "thickness_A": 14.2, "surface_cell": {"a": 3.18, "b": 10.37, "gamma": 81.2}}}, "ground_state": {"method": "r²SCAN", "program": "dft", "energy_above_hull_meV_per_atom": 0, "magnetic_order": "none"}, "notes_on_the_results": {"notes": ["Another cut of this face gives 2.02 J/m², as the mean of its two sides."]}, "run_times": {"this_property": ["The learned potential PET-OMat, first guess at the structure, which DFT may not use (10 atoms): 8 s on 4 vCPUs (Intel Xeon).", "The learned potential PET-OMat, screening and relaxations of candidate slabs, 3 runs (at most 112 atoms): from 29 s (1 face) to 4.0 min (14 faces) on 16 vCPUs, summing to 5.3 min.", "r²SCAN relaxation in a fixed cell, 5 runs (cell with vacuum): from 23 s (30 atoms, 60 k-points, 4 steps) to 92 s (30 atoms, 48 k-points, 6 steps) on 16 vCPUs, summing to 4.5 min.", "r²SCAN single point, 8 runs: from 21 s (10 atoms, 1,440 k-points) to 89 s (30 atoms, 108 k-points, cell with vacuum) on 16 vCPUs (AMD EPYC), summing to 6.2 min.", "Together these used 4.3 vCPU-hours.", "These runs were for 5 cuts of its faces together."]}}